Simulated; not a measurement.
{"series": "Exchange of X in Si(OMe)3X with HF, in the gas", "what_changes": "the ligand X", "about": "These values are gathered from the members' own records, and the series may have further members that aren't given here. A pair of members is compared in the methods that have both. The methods disagree on it if two put it in opposite orders, each by more than any stated margin, and it's otherwise too close to tell if one is within that margin. Signs are counted likewise. A percentage is null where the mean size is within the margin. Agreement between methods doesn't show that they're right.", "quantities": [{"quantity": "the reaction's enthalpy at 298 K, in kJ/mol", "methods_and_checks": ["Single points, in Gaussian bases, on PBE0-D3(BJ) structures, with shared vibrational and spin–orbit terms. CCSD(T) is in a triple-zeta basis, with MP2's correction to quadruple zeta. A member may never have been made. The check that follows covers only the members that are marked as within it. On 30 measured exchange enthalpies (nearly all the mean, per ligand, of replacing all of a centre's halides, methyls or hydrides with HF or water), ωB97M-V is off by a mean of 5 kJ/mol (11%), and passes the marks that were set beforehand."], "members": [{"member": "SiMe(OMe)3 (X = Me)", "note": "It's within the check.", "ωB97M-V": -149.5, "PBE0-D3(BJ)": -141.5, "r²SCAN-D4": -155.5, "ωB97M(2)": -149.8, "CCSD(T)": -152.7}, {"member": "Si(nPr)(OMe)3 (X = nPr, propyl)", "note": "It's within the check.", "ωB97M-V": -150.2, "PBE0-D3(BJ)": -142.7, "r²SCAN-D4": -156.7, "ωB97M(2)": -150.4, "CCSD(T)": -153.0}, {"member": "SiPh(OMe)3 (X = Ph)", "ωB97M-V": -143.3, "PBE0-D3(BJ)": -134.4, "r²SCAN-D4": -147.8, "ωB97M(2)": -140.5, "CCSD(T)": -143.0}, {"member": "Si(OMe)4 (X = OMe, methoxo)", "ωB97M-V": -35.7, "PBE0-D3(BJ)": -35.0, "r²SCAN-D4": -38.9, "ωB97M(2)": -34.9, "CCSD(T)": -34.6}], "agreement": {"margin": 4.0, "all methods": {"on_each_member's_sign": {"agree": 4, "disagree": 0}, "on_each_pair's_order": {"agree": 5, "disagree": 0, "too_close_to_tell": 1}}, "PBE0-D3(BJ) against ωB97M-V": {"on_each_member's_sign": {"agree": 4, "disagree": 0}, "on_each_pair's_order": {"agree": 5, "disagree": 0, "too_close_to_tell": 1}, "mean_difference": 6.28, "mean_absolute_difference_as_percent_of_the_mean_size": 5.2, "mean_absolute_difference_in_changes_between_members_as_percent_of_their_mean_size": 7.2}, "r²SCAN-D4 against ωB97M-V": {"on_each_member's_sign": {"agree": 4, "disagree": 0}, "on_each_pair's_order": {"agree": 5, "disagree": 0, "too_close_to_tell": 1}, "mean_difference": -5.05, "mean_absolute_difference_as_percent_of_the_mean_size": 4.2, "mean_absolute_difference_in_changes_between_members_as_percent_of_their_mean_size": 3.3}, "ωB97M(2) against ωB97M-V": {"on_each_member's_sign": {"agree": 4, "disagree": 0}, "on_each_pair's_order": {"agree": 5, "disagree": 0, "too_close_to_tell": 1}, "mean_difference": 0.775, "mean_absolute_difference_as_percent_of_the_mean_size": 0.9, "mean_absolute_difference_in_changes_between_members_as_percent_of_their_mean_size": 2.9}, "CCSD(T) against ωB97M-V": {"on_each_member's_sign": {"agree": 4, "disagree": 0}, "on_each_pair's_order": {"agree": 5, "disagree": 0, "too_close_to_tell": 1}, "mean_difference": -1.15, "mean_absolute_difference_as_percent_of_the_mean_size": 1.5, "mean_absolute_difference_in_changes_between_members_as_percent_of_their_mean_size": 4.6}}}, {"quantity": "the saddle point's enthalpy over the separate reactants at 298 K, in kJ/mol", "methods_and_checks": ["Single points, in Gaussian bases, on PBE0-D3(BJ) structures, with shared vibrational and spin–orbit terms. CCSD(T) is in a triple-zeta basis, with MP2's correction to quadruple zeta. A member may never have been made. The check that follows covers only the members that are marked as within it. A check on 9 measured activation energies (of β-hydride elimination from alkyls of B, Al and Ga, and of the decay of SiH4, Si2H6 and GeH4) missed its marks, as only 5 gave a saddle in PBE0. With ωB97M-V added for such saddles, 9 of the same cases give one, and ωB97M-V is off by a mean of 10 kJ/mol (6.3%), and most on Si2H6, whose saddle lies under its products. Its changes between like molecules are 83% off, and too few are clear for a verdict. Any complex of the two reactants isn't calculated here. Where a Lewis acid meets a base such as NH3 or H2O, the barrier from their complex can be higher by 100 kJ/mol or more."], "members": [{"member": "SiMe(OMe)3 (X = Me)", "ωB97M-V": 131.4, "PBE0-D3(BJ)": 128.3, "r²SCAN-D4": 114.4, "ωB97M(2)": 139.5, "CCSD(T)": 144.0}, {"member": "Si(nPr)(OMe)3 (X = nPr, propyl)", "ωB97M-V": 128.6, "PBE0-D3(BJ)": 125.6, "r²SCAN-D4": 111.5, "ωB97M(2)": 136.7, "CCSD(T)": 141.2}, {"member": "SiPh(OMe)3 (X = Ph)", "ωB97M-V": 115.9, "PBE0-D3(BJ)": 110.5, "r²SCAN-D4": 92.1, "ωB97M(2)": 122.8, "CCSD(T)": 127.8}, {"member": "Si(OMe)4 (X = OMe, methoxo)", "ωB97M-V": 50.4, "PBE0-D3(BJ)": 51.3, "r²SCAN-D4": 41.5, "ωB97M(2)": 55.7, "CCSD(T)": 60.3}], "agreement": {"margin": 4.0, "all methods": {"on_each_member's_sign": {"agree": 4, "disagree": 0}, "on_each_pair's_order": {"agree": 5, "disagree": 0, "too_close_to_tell": 1}}, "PBE0-D3(BJ) against ωB97M-V": {"on_each_member's_sign": {"agree": 4, "disagree": 0}, "on_each_pair's_order": {"agree": 5, "disagree": 0, "too_close_to_tell": 1}, "mean_difference": -2.65, "mean_absolute_difference_as_percent_of_the_mean_size": 2.9, "mean_absolute_difference_in_changes_between_members_as_percent_of_their_mean_size": 7.4}, "r²SCAN-D4 against ωB97M-V": {"on_each_member's_sign": {"agree": 4, "disagree": 0}, "on_each_pair's_order": {"agree": 5, "disagree": 0, "too_close_to_tell": 1}, "mean_difference": -16.7, "mean_absolute_difference_as_percent_of_the_mean_size": 15.7, "mean_absolute_difference_in_changes_between_members_as_percent_of_their_mean_size": 17.5}, "ωB97M(2) against ωB97M-V": {"on_each_member's_sign": {"agree": 4, "disagree": 0}, "on_each_pair's_order": {"agree": 5, "disagree": 0, "too_close_to_tell": 1}, "mean_difference": 7.1, "mean_absolute_difference_as_percent_of_the_mean_size": 6.7, "mean_absolute_difference_in_changes_between_members_as_percent_of_their_mean_size": 3.8}, "CCSD(T) against ωB97M-V": {"on_each_member's_sign": {"agree": 4, "disagree": 0}, "on_each_pair's_order": {"agree": 5, "disagree": 0, "too_close_to_tell": 1}, "mean_difference": 11.7, "mean_absolute_difference_as_percent_of_the_mean_size": 11.0, "mean_absolute_difference_in_changes_between_members_as_percent_of_their_mean_size": 3.4}}}]}